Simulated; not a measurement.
{"formula": "Tl3ThBr7", "space_group": "Cm", "property": "core-level binding energy in X-ray photoemission", "of": {"line": "Th 4f7/2"}, "method": {"name": "HSE06 without the valence electrons' spin–orbit coupling, with a core electron taken out of one atom in a supercell of 44 atoms, and the valence electrons relaxed (ΔSCF)", "program": "dft", "known_error": "In our tests without moments, this calculation in HSE06 put 15 measured lines of elements past Ti too low by 0.4 to 2.8 eV, so only differences between one element's crystals should be set against measurements."}, "notes": ["The hole leaves the supercell charged. The DFT code adds 0.43 eV for its periodic images, with the electrons' permittivity of 4.0 to 4.2 that it gives in r²SCAN.", "Counted from the valence band's top, an energy tells as much of that top as of the atom's charge, and a spectrum that is counted from the Fermi level would lie higher.", "The energies are the calculation's own, with no measured line to set their scale. In the supercell, the DFT code's search for a lower state of the electrons was off. Satellites, vibrations and surfaces are left out.", "The remaining notes are on the crystal's structure and ground state.", "Without spin–orbit coupling, the gap in r²SCAN+rVV10 of a halide of Tl or Pb is typically about 10% too narrow.", "With spin–orbit coupling a gap in r²SCAN+rVV10 is usually too narrow, so it needn't be nearer the real one than the gap without."], "caution": "The crystal's structure or ground state is in some doubt; see the notes after the results.", "structure": {"cell": {"a": 11.266, "b": 9.731, "c": 8.947, "beta": 126.73}, "sites": [["Tl", "2a", 0, 0, 0], ["Tl", "4b", -0.008, 0.2962, 0.3848], ["Th", "2a", 0.4311, 0, 0.828], ["Br", "2a", 0.1172, 0, 0.471], ["Br", "2a", 0.2725, 0, -0.0172], ["Br", "2a", 0.6454, 0, 0.754], ["Br", "4b", 0.1308, 0.3172, 0.1431], ["Br", "4b", 0.3751, 0.2724, 0.6589]], "relaxed_in": "r²SCAN+rVV10", "starting_structure": "a calculated one from the Alexandria database"}, "values": {"binding_energy_from_the_valence_band_top_eV": 330.44, "counted_from": "the valence band's top"}, "ground_state": {"method": "r²SCAN+rVV10", "program": "dft", "energy_above_hull_meV_per_atom": 48, "magnetic_order": "none"}, "notes_on_the_results": {"notes": ["The same calculation in plain r²SCAN gives 331.63 eV. Part of that difference is the core's own, and alike in all of the element's crystals.", "The energies include +0.06 eV, by which a finer search of the k-points moves their zero in the ground state's own functional.", "The remaining notes are on the crystal's structure and ground state.", "The crystal's relaxation moved far from the starting structure."]}, "run_times": {"this_property": ["HSE06 single point (11 atoms, 16 k-points): 44 s on 16 vCPUs (Intel Xeon).", "r²SCAN DFPT permittivity and Born charges with their ground state (11 atoms, 24 k-points, further k-points of its own for the field's response): 45 s on 16 vCPUs (Intel Xeon).", "pydefect, image-charge correction: 2 s on 4 vCPUs (AMD EPYC).", "HSE06 ΔSCF core-level binding energy from a ground state and a spin-polarised core-hole run (44 atoms, 4 k-points): 18 min on 32 vCPUs (Intel Xeon).", "r²SCAN+rVV10 single point (11 atoms, 16 k-points): 16 s on 4 vCPUs (Intel Xeon).", "r²SCAN single point (11 atoms, 16 k-points): 8 s on 4 vCPUs (Intel Xeon).", "r²SCAN ΔSCF core-level binding energy from a ground state and a spin-polarised core-hole run (44 atoms, 4 k-points): 2.5 min on 16 vCPUs (Intel Xeon).", "Together these used 10 vCPU-hours."]}}